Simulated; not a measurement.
{"formula": "Rb4LiNp3S8", "space_group": "R-3m", "property": "band gap", "method": {"name": "HSE06, without phonons or spin–orbit coupling", "program": "dft", "known_error": "We have no test on such magnets, and in our tests on four magnetic dioxides of actinides HSE06 missed the measured gap by 0.3 eV on average."}, "notes": ["Whether the gap is direct is left open, since the calculated cell is nearly 4 copies of a smaller one, whose bands it folds together.", "HSE06 with spin–orbit coupling isn't set up here for magnets.", "Spin–orbit coupling, which is left out, splits a partly filled f shell, and may change this gap markedly.", "The remaining notes are on the crystal's structure and ground state.", "A partly filled 5f shell has several states in r²SCAN, and a calculation can end in one that is up to 0.1 eV per atom above the lowest, with another gap and another ranking of the magnetic orders.", "The ground state's moments on neptunium are the spins alone, without the orbital moments that spin–orbit coupling brings. The real moments on neptunium, and their order, may be quite different, or they may vanish.", "The ground state's two gaps alone don't show whether spin–orbit coupling has inverted the bands.", "r²SCAN+rVV10 can give a metal moments that are too large, or that the real one lacks, and can choose the wrong order."], "caution": "Some of these results are doubtful; see the notes after them.", "values": {"band_gap_eV": 0.87, "gap_type": null, "least_direct_gap_eV": null, "band_gap_with_spin_orbit_eV": null}, "structure": {"cell": {"a": 8.165, "c": 22.693}, "sites": [["Rb", "3a", 0, 0, 0], ["Rb", "9e", 0.5, 0, 0], ["Li", "3b", 0, 0, 0.5], ["Np", "9d", 0.5, 0, 0.5], ["S", "6c", 0, 0, 0.2324], ["S", "18h", 0.1614, 0.8386, 0.1033]], "relaxed_in": "r²SCAN+rVV10", "starting_structure": "a calculated one from the Alexandria database"}, "ground_state": {"method": "r²SCAN+rVV10", "program": "dft", "energy_above_hull_meV_per_atom": 22, "band_gap_eV": 0.0, "band_gap_with_spin_orbit_eV": 0.06, "magnetic_order": "ferromagnetic", "kind_of_order_is_decided_in_this_method": false}, "notes_on_the_results": {"notes": ["HSE06's state is the lower of two that were found with the d or f orbitals filled differently, by 10 meV per atom.", "The structure was relaxed as a metal's, since r²SCAN+rVV10 leaves it no gap.", "The remaining notes are on the crystal's structure and ground state.", "The magnetic order is undecided, since the lowest states are too close to rank with confidence.", "The ground state's Fermi level lies about 0.2 eV above a gap of about 0.3 eV, with 1 electron between them for every 16 atoms. r²SCAN puts the filled 5f levels of neptunium too high and the empty ones too low, which can close a gap, and then makes its magnetic order unreliable."]}, "run_times": {"this_property": ["HSE06 single point with band energies (16 atoms, 50 k-points, bands at 6 k-points, spin-polarised): 14 min on 16 vCPUs (Intel Xeon).", "HSE06 single point with band energies, 2 runs (16 atoms, 50 k-points, spin-polarised): 14 min (bands at 6 k-points) and 16 min (bands at 9 k-points) on 32 vCPUs (Intel Xeon).", "PBEsol+U single point, 2 runs (16 atoms, 9 k-points, spin-polarised): 34 s to 3.2 min each on 4 vCPUs (Intel Xeon).", "PBEsol+U search for the lowest filling of the orbitals (16 atoms, 9 k-points, spin-polarised, light settings): 7.2 min on 4 vCPUs (Intel Xeon).", "Together these used 20 vCPU-hours."]}}